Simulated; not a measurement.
{"property": "migration barrier of a dopant or an impurity", "host": "TiN", "host_structure": "rock-salt", "guest": "Si", "defect": "Si on a site of Ti, paired with a vacancy of Ti", "definition": "The highest point of the lowest path that was found on which the guest can travel without end in at least one direction, counted from the defect's lowest form (a form is a relaxed local minimum). As for diffusion in equilibrium, the path needn't pass through that form, though a guest that starts there has to get out of it first. Only paths on which the vacancy stays within 4.3 Å of the guest's site count, so the path has any way that the vacancy needs round the guest as well as their exchange. At most one host atom may be on a site of another element, and it has to stay near the guest. It leaves out the energy to form the vacancy.", "method": "Plane-wave PAW DFT in our DFT code, on the host's r²SCAN lattice, with the supercell fixed and all atoms free. Forms were relaxed from many starts and joined by climbing-image elastic bands, in r²SCAN at 420 eV, in 128 sites with 2×2×2 k-points. In all it took 9 relaxations and 8 bands in r²SCAN. r²SCAN's barrier is from single points on the deciding structures, at 520 eV with 4×4×4 k-points. It has no spin polarisation. There is no zero-point, thermal, spin–orbit or added dispersion term.", "known_errors": "r²SCAN missed 10 measured activation energies of solutes in Cu and Al by 0.23 eV on average (at worst 0.56 too low). No other host was checked. The search can miss a lower form or path. A second one, with other random starts and twice the effort, moved 3 of 97 barriers by over 0.1 eV. VASP, on the same structures, came within 0.02 eV of 18 r²SCAN barriers of closed-shell defects in hosts with a gap, on average, and 0.11 at worst.", "doubts": ["Some of these results are doubtful; see the notes after them."], "migration_barrier_eV": {"r2SCAN": 3.73}, "r2SCAN_barrier_is_for_travel": "in all three dimensions", "highest_hop_in_which_the_guest_moves": {"top_over_the_lowest_form_eV": {"r2SCAN": 1.52}, "top_over_its_own_lower_end_in_r2SCAN_as_relaxed_eV": 1.13}, "directions": {"about": "These are r²SCAN's as relaxed, and those by extent count from form A. Directions and planes are in the conventional cell, and stand for their equivalents, which together may span more dimensions than one path does. All but the lowest had a lighter search, and so are upper bounds.", "r2SCAN_barriers_by_extent_of_travel_eV": {"in all three dimensions": 3.74}}, "path": {"about": "Structures and energies here are r²SCAN's as relaxed, before the final single points, and energies count from form A. A letter stands for all of a form's copies by symmetry, and a hop may be taken either way. Up to five of the lowest forms are listed, with those on the path. Other atoms than those named may lie well off their sites.", "forms": {"A": {"r2SCAN_energy_eV": 0.0, "is": "Si on a site of Ti, with a site of Ti empty 4.2 Å from its own. Nearest to the guest are 6 N at 1.85 to 1.98 Å."}, "B": {"r2SCAN_energy_eV": 0.4, "is": "Si on a site of Ti, with a site of Ti empty 3.0 Å from its own. Nearest to the guest are 6 N at 1.86 to 2.12 Å."}, "C": {"r2SCAN_energy_eV": 5.85, "is": "Si 0.3 Å from a site of Ti, with a site of N empty 3.7 Å from its own, and a host atom on another element's site. Nearest to the guest are 5 N at 1.77 to 2.09 Å."}, "D": {"r2SCAN_energy_eV": 6.19, "is": "Si on a site of Ti, with a site of Ti empty 3.0 Å from its own. Nearest to the guest are 5 N at 1.85 to 2.07 Å."}}, "hops": [{"hop": 1, "between": ["B", "A"], "largest_moves": "Ti by 2.9 Å", "r2SCAN_energies_along_it_eV": [0.4, 0.82, 2.03, 3.26, 3.74, 2.9, 0.76, 0.01], "is_the_highest": true}, {"hop": 2, "between": ["B", "B"], "largest_moves": "Si by 2.6 Å", "r2SCAN_energies_along_it_eV": [0.4, 0.51, 1.17, 1.53, 1.51, 1.37, 0.96, 0.47, 0.4]}], "a_sequence_of_hops_that_repeats": [1, 2, 1], "at_the_highest_saddle": "Nearest to the guest are 6 N at 1.78 to 2.20 Å."}, "r2SCAN_as_relaxed_by_sites_in_the_supercell_eV": {"128": 3.74}, "structures": {"about": "The cells are the host's r²SCAN ones. The atoms are those within 4.5 Å of the guest, in Å from it, as r²SCAN relaxed them. The saddle needn't lie beside the lowest form.", "space_group": "Fm-3m (225)", "conventional_cell_ang": [[4.233, 0.0, 0.0], [0.0, 4.233, 0.0], [0.0, 0.0, 4.233]], "supercell_ang": [[0.0, 8.465, 8.465], [8.465, 0.0, 8.465], [8.465, 8.465, 0.0]], "lowest_form": ["Si 0.00 0.00 0.00", "N 0.00 0.00 1.85", "N 0.00 0.00 -1.93", "N 0.00 -1.97 -0.01", "N -1.97 0.00 -0.01", "N 1.98 0.00 -0.01", "N 0.00 1.98 -0.01", "Ti 2.12 -2.12 -0.01", "Ti -2.12 2.12 -0.01", "Ti -2.12 -2.12 0.00", "Ti 2.13 2.13 -0.01", "Ti 0.00 2.13 -2.13", "Ti 2.13 0.00 -2.13", "Ti -2.13 0.00 -2.14", "Ti 0.00 -2.13 -2.14", "Ti 0.00 -2.09 2.18", "Ti -2.09 0.00 2.18", "Ti 2.10 0.00 2.18", "Ti 0.00 2.10 2.18", "N -2.11 -2.11 2.12", "N 2.11 -2.11 2.11", "N -2.11 2.11 2.11", "N 2.11 2.11 2.12", "N -2.12 -2.12 -2.12", "N 2.12 -2.12 -2.12", "N -2.12 2.12 -2.12", "N 2.12 2.12 -2.12", "Ti 4.26 0.00 -0.01", "Ti 0.00 4.26 -0.01", "Ti 0.00 -4.26 -0.01", "Ti -4.26 0.00 -0.01", "Ti 0.00 0.00 -4.28"], "highest_saddle": ["Si 0.00 0.00 0.00", "N 1.76 -0.28 -0.01", "N -0.03 1.87 -0.03", "N -1.89 -0.11 -0.02", "N 0.02 -0.11 1.96", "N 0.01 -0.12 -2.01", "N 0.01 -2.20 -0.03", "Ti 0.09 2.03 2.07", "Ti 0.06 2.02 -2.11", "Ti -2.11 2.03 -0.03", "Ti -2.09 -0.10 2.13", "Ti -2.08 -0.11 -2.17", "Ti -2.07 -2.23 -0.01", "Ti 2.19 -0.11 2.11", "Ti 0.04 -2.24 2.09", "Ti 2.05 -0.22 -2.28", "Ti 0.02 -2.26 -2.14", "Ti 2.18 -2.27 -0.02", "Ti 3.14 0.98 -0.42", "N -2.06 2.01 2.09", "N -2.06 2.01 -2.14", "N 2.24 1.93 -2.06", "N 2.19 1.99 2.08", "N -2.07 -2.22 2.10", "N -2.07 -2.22 -2.15", "N 2.16 -2.23 2.09", "N 2.15 -2.26 -2.15", "Ti 0.12 4.10 -0.02", "Ti -4.21 -0.10 -0.04", "Ti 0.04 -0.11 4.23", "Ti 0.03 -0.11 -4.29", "Ti 0.07 -4.36 -0.02"]}, "notes_on_the_results": {"doubts": ["The lowest form has the vacancy as far from the guest as the definition allows, so they may repel, and be kept together only by the definition. r²SCAN's barrier counts from a separation of 4.2 Å, and leaves out any work to bring the vacancy there."]}, "warnings_in_any_run_including_those_set_aside": {"cutoff_below_recommended": "The cutoff of 420 eV is below the recommended 500 eV.", "neb_end_point": "The last end point has a residual force of 0.0543 eV/Å, so the barrier from this end point is underestimated."}, "run_times": ["a stretch of the search, which is many r²SCAN relaxations and elastic bands, in our DFT code, 3 runs (127 atoms): 281 to 4,810 s each on 16 vCPUs (AMD EPYC).", "r²SCAN single point, at the higher cutoff and on the finer mesh, in our DFT code, 3 runs (127 atoms): 289 to 347 s each on 16 vCPUs (AMD EPYC)."]}